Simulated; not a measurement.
{"formula": "CdZnTeSe", "space_group": "R3m", "property": "orbital make-up of the electronic states", "method": {"name": "r²SCAN+rVV10, with Löwdin's projections of the states", "program": "our DFT code", "known_error": "In our tests on 61 crystals, our DFT code and VASP agreed within 0.05 eV on a centre and 1 point on a share nine times in ten, but another choice of orbitals often changes a share by 10 to 60% of itself, and typically moves a centre by 0.1 eV, or by 0.3 for an early metal's d and 0.7 for a metal's p."}, "notes": ["Our DFT code projects the states on free atoms' orbitals, made orthogonal by Löwdin's method, and our own script averages over energy, so counts and shares are approximate.", "A shell's centre is the mean energy of the middle 80% of its filled states, over all its element's atoms, and its marks are the means around their 10% and 90% points. Its count includes its share of the bonds, so a formally empty shell has one too.", "In our tests against measurement (in arXiv:1505.05245 and arXiv:2007.11150), r²SCAN put the d states of Zn and Cd 1.6 to 3.2 eV too high.", "Energies are from the valence-band top, and states are counted down to −17 eV. A shell may have gaps between its marks, so its centre is a mean and needn't be a level. Weight in a distant band can pull a mark far out, and the centre too.", "The shares of the highest filled and the lowest empty state are means over any states that are degenerate with them. Those within 0.3 eV can differ, since a flatter band nearby can outweigh that state.", "These states are calculated without spin–orbit coupling, which would split Se 4p and Te 5p, and could mix or swap the make-up of the band edges.", "The remaining notes are on the crystal's structure and ground state.", "The ground state's two gaps alone don't show whether spin–orbit coupling has inverted the bands.", "With spin–orbit coupling a gap in r²SCAN+rVV10 is usually too narrow, unless the bands are inverted, so it needn't be nearer the real one than the gap without."], "caution": "Some of these results are doubtful; see the notes after them.", "values": {"filled_shells": {"Cd 4d": {"electrons_per_atom": 10.0, "centre_eV": -8.63, "lower_mark_eV": -8.8, "upper_mark_eV": -8.3}, "Zn 3d": {"electrons_per_atom": 10.0, "centre_eV": -7.26, "lower_mark_eV": -7.4, "upper_mark_eV": -7.1}, "Te 5s": {"electrons_per_atom": 1.9, "centre_eV": -11.16, "lower_mark_eV": -11.6, "upper_mark_eV": -7.0}, "Te 5p": {"electrons_per_atom": 5.1, "centre_eV": -2.34, "lower_mark_eV": -5.2, "upper_mark_eV": -0.7}, "Se 4p": {"electrons_per_atom": 5.1, "centre_eV": -3.17, "lower_mark_eV": -5.6, "upper_mark_eV": -1.7}}, "shares_within_0.3_eV_of_the_valence_band_top_percent": {"Te 5p": 89, "Se 4p": 4, "Cd 4d": 3, "the rest": 3}, "shares_within_0.3_eV_of_the_conduction_band_bottom_percent": {"Te 5p": 10, "Te 5s": 7, "Se 4p": 6, "Cd 4d": 1, "the rest": 76}, "shares_of_the_highest_filled_state_percent": {"Te 5p": 88, "Se 4p": 6, "Cd 4d": 4, "Zn 3d": 1, "the rest": 2}, "shares_of_the_lowest_empty_state_percent": {"Te 5s": 9, "Te 5p": 6, "Se 4p": 1, "Cd 4d": 1, "the rest": 84}}, "structure": {"cell": {"a": 4.278, "c": 21.39}, "sites": [["Cd", "3a", 0, 0, 0], ["Zn", "3a", 0, 0, 0.4873], ["Te", "3a", 0, 0, 0.6099], ["Se", "3a", 0, 0, 0.1226]], "relaxed_in": "r²SCAN+rVV10", "starting_structure": "a calculated one from the Alexandria database"}, "ground_state": {"method": "r²SCAN+rVV10", "program": "our DFT code", "energy_above_hull_meV_per_atom": 105, "magnetic_order": "none"}, "notes_on_the_results": {"notes": ["The rest of the states lies in shells that aren't named, such as most elements' outer s, or in no orbital, as between the atoms. At the conduction-band bottom it is so large that the named shells are a poor description. Most metals' empty p shells aren't projected on, so their neighbours' counts and shares take in part of that weight.", "The remaining notes are on the crystal's structure and ground state.", "In r²SCAN+rVV10, a gap as narrow as this crystal's is often half the real one, or less."]}, "run_times": {"this_property": ["Our DFT code, r²SCAN+rVV10 single point with density of states (4 atoms, 8×8×8 k-mesh, 15×15×15 k-mesh for the density of states): 20 s on 16 vCPUs (AMD EPYC)."]}}